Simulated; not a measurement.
{"formula": "C20H19N", "space_group": "P-1", "property": "Bader charges", "method": {"name": "r²SCAN+rVV10, with Bader's analysis of the density", "program": "our DFT code", "known_error": "In our tests on over 100 crystals, our DFT code's and VASP's mean charges of an element differed by 0.01 e in the median, and by about 0.3 e at most, in perchlorates, where our DFT code's match a calculation with all the electrons."}, "notes": ["Sites are numbered by element in the order of the structure's list, and are given only where an element's atoms differ by 0.05 e or more.", "A Bader charge is not an oxidation state: in a salt it's usually smaller, and in an alloy it also counts how the atoms share the space.", "Our own script averages the atoms' charges, and gives any maximum of the density on a bond between two like atoms of a non-metal or metalloid to those atoms.", "The remaining notes are on the crystal's structure and ground state.", "In a crystal of molecules, the gap in r²SCAN+rVV10 was typically 35 to 45% narrower than by G₀W₀ in our tests."], "structure": {"cell": {"a": 9.211, "b": 9.347, "c": 10.009, "alpha": 68.49, "beta": 82.68, "gamma": 61.7}, "sites": [["C", "2i", 0.0494, -0.003, 0.1798], ["C", "2i", 0.0765, 0.9738, 0.7246], ["C", "2i", 0.0888, 0.2495, 0.6732], ["C", "2i", 0.0984, 0.2126, 0.2075], ["C", "2i", 0.1042, 0.8513, 0.6617], ["C", "2i", 0.1401, 0.0886, 0.1428], ["C", "2i", 0.1708, 0.0721, 0.6938], ["C", "2i", 0.1755, 0.3407, 0.6611], ["C", "2i", 0.1819, 0.3223, 0.1779], ["C", "2i", 0.2074, 0.4106, 0.0376], ["C", "2i", 0.228, 0.8153, 0.5501], ["C", "2i", 0.2314, 0.3434, 0.2929], ["C", "2i", 0.2754, 0.05, 0.0407], ["C", "2i", 0.2793, 0.5187, 0.0132], ["C", "2i", 0.3063, 0.4487, 0.2681], ["C", "2i", 0.33, 0.5373, 0.1282], ["C", "2i", 0.3432, 0.9911, 0.6948], ["C", "2i", 0.3482, 0.257, 0.6686], ["C", "2i", 0.4298, 0.0828, 0.6814], ["C", "2i", 0.4423, 0.3511, 0.6683], ["H", "2i", 0.0449, 0.6837, 0.331], ["H", "2i", 0.0768, 0.9004, 0.1317], ["H", "2i", 0.109, 0.4772, 0.6492], ["H", "2i", 0.1657, 0.3997, 0.9469], ["H", "2i", 0.1945, 0.7596, 0.4883], ["H", "2i", 0.2105, 0.2764, 0.4017], ["H", "2i", 0.2326, 0.9332, 0.4781], ["H", "2i", 0.2304, 0.1345, 0.9299], ["H", "2i", 0.2942, 0.5904, 0.904], ["H", "2i", 0.3247, 0.9169, 0.0443], ["H", "2i", 0.3526, 0.7228, 0.5989], ["H", "2i", 0.3449, 0.4626, 0.3587], ["H", "2i", 0.3766, 0.0676, 0.0654], ["H", "2i", 0.3872, 0.6207, 0.1083], ["H", "2i", 0.4118, 0.8537, 0.7119], ["H", "2i", 0.4034, 0.4059, 0.754], ["H", "2i", 0.4184, 0.4601, 0.5678], ["H", "2i", 0.4249, 0.7349, 0.3162], ["H", "2i", 0.4363, 0.984, 0.3149], ["N", "2i", 0.0178, 0.7629, 0.6957]], "relaxed_in": "r²SCAN+rVV10", "starting_structure": "a measured one from the Crystallography Open Database"}, "values": {"mean_charges_e": {"C": 0.02, "H": 0.04, "N": -1.29}, "charges_of_unlike_sites_e": {"C1": -0.06, "C2": -0.02, "C3": -0.05, "C4": 0.55, "C5": 0.58, "C6": -0.01, "C7": -0.02, "C8": -0.06, "C9": -0.02, "C10": -0.04, "C11": -0.02, "C12": -0.04, "C13": -0.02, "C14": -0.04, "C15": -0.05, "C16": -0.05, "C17": -0.05, "C18": -0.02, "C19": -0.04, "C20": -0.02, "H1": 0.05, "H2": 0.05, "H3": 0.09, "H4": 0.06, "H5": 0.03, "H6": 0.08, "H7": 0.04, "H8": 0.05, "H9": 0.05, "H10": 0.01, "H11": 0.02, "H12": 0.03, "H13": 0.03, "H14": 0.04, "H15": 0.06, "H16": 0.02, "H17": 0.01, "H18": 0.02, "H19": 0.04}, "mean_basin_volumes_Å3": {"C": 10.5, "H": 6.5, "N": 15.3}}, "ground_state": {"method": "r²SCAN+rVV10", "program": "our DFT code", "energy_above_hull_meV_per_atom": 132, "magnetic_order": "none"}, "notes_on_the_results": {"notes": ["The remaining notes are on the crystal's structure and ground state.", "Its volume ends 6% smaller than in the measured structure from which it began. The calculation leaves out thermal and zero-point expansion."]}, "run_times": {"this_property": ["Our DFT code, r²SCAN+rVV10 single point with Bader charges (80 atoms, 4×4×4 k-mesh): 60 s on 16 vCPUs (Intel Xeon)."]}}